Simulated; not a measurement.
{"title": "Next cycle's ligand exchange, on α-cristobalite SiO₂(101) with 4.9 single silanols per nm²: first SnCl₄ binds at O–H and loses Cl as HCl; then H₂O replaces the grafted group's Cl with OH, releasing HCl (three times); and in this step LaCp₃ binds at the grafted group's O–H and loses Cp as CpH", "sort": "next cycle's ligand exchange", "process": "Steps of this sort occur in a precursor's half-cycle of atomic layer deposition. These molecules and this surface are one of many combinations that were calculated for comparison, and need not be a working process.", "equation": "Sn–O–H* + LaCp₃ → Sn–O–La(C₅H₅)₂* + CpH", "notation": "A star marks what is bound to the surface. The atoms before a grafted atom count the surface's hydrogens that its ligands have taken, and it may be bonded to more. Cp is cyclopentadienyl.", "surface": "α-cristobalite SiO₂(101) with 4.9 single silanols per nm², carrying the product of O–H* + SnCl₄ → O–SnCl₃* + HCl, and then of O–SnCl₃* + H₂O → O–SnCl₂(OH)* + HCl, and then of O–SnCl₂(OH)* + H₂O → O–SnCl(OH)₂* + HCl, and then of O–SnCl(OH)₂* + H₂O → O–Sn(OH)₃* + HCl. Its Sn atom is bonded to one O and one OH of the face's own", "molecules": ["SnCl₄, tin tetrachloride", "H₂O, water", "LaCp₃, tris(cyclopentadienyl)lanthanum", "CpH, cyclopentadiene"], "series": [{"series": "on α-cristobalite SiO₂(101) with 4.9 single silanols per nm², at a grafted M–OH: LaCp₃ binds at O–H and loses Cp as CpH", "what_changes": "the hydroxide or amide that is grafted beneath", "here": "Sn(OH)₃"}], "method": {"slab": "The slab was cut from the bulk crystal, with two sheets of tetrahedra. Its lowest layers are held at the bulk's places, and their cut bonds are capped with H. Its top was annealed with the learned potential PET-MAD-S 1.6, and r²SCAN+rVV10 then chose among several forms. The cell has r²SCAN+rVV10's own lattice constants. For this record DFT relaxed all but the 40 held atoms of the slab's 118 (SnSi₃₂H₁₈O₆₇), in a periodic cell of 12.86 by 12.86 Å at 99° (1.63 nm²) that is 27.5 Å high. Any DFT that went into making the slab beforehand, as for its lattice constants, was done in our DFT code, another plane-wave PAW code.", "dft": "Plane-wave PAW DFT in VASP 6.6.1, with a cutoff of 500 eV, the Γ point alone, Gaussian smearing of 0.01 eV and a dipole correction. Each gas is one molecule in a box, at the same cutoff. The PAW datasets are VASP's C_GW_new, H_GW, La_GW, O_GW_new, Si and Sn_d, whose projectors are applied in real space on slabs. Structures were converged on r²SCAN+rVV10's own forces, to 0.03 eV/Å unless a doubt says otherwise, by our optimiser, in which a learned potential only chooses the next point. Each energy is then a single point from a fresh start, with its total moment held at a whole number. Where a closed shell on a slab had orbitals that polarise easily, or a narrow gap, a start with opposed moments was tried too, and a triplet if that won, if the gap was narrow or, in r²SCAN+rVV10, if one atom had filled and empty levels close together. A molecule with a small gap was tried at other total moments. Other methods began from r²SCAN+rVV10's moments, and on a slab kept an open shell's total. The lowest state is given, and that search can miss a lower one. The values in HSE06-D3(BJ), rev-vdW-DF2 and RPBE are such single points on r²SCAN+rVV10's structures, and not those methods' own minima or saddles. RPBE has no dispersion term, so can put a state that dispersion binds, as it does a large adsorbed molecule, far too high. Short launches in RPBE start each run, seed its spins, and print the charges of r²SCAN+rVV10's orbitals, which they then hold still. Their energies and forces, of which VASP can warn, aren't used.", "search": "Paths were searched with the potential PET-MAD (PET-MAD-S 1.6, learned from r²SCAN without spin), with D3(BJ) added. From 8 choices of reacting atoms it relaxed 271 poses with the bonds half made, tried to climb from 33 of them to saddles, and drove the bonds from 20 other starts, and found 42 paths, repeats included. The choices were of these sorts: at an OH bonded to one Sn, with that group's own hydrogen; at an OH bonded to one Sn, with the proton of a neighbour, an OH bonded to one Sn. A second learned potential made 191 further searches for saddles and relaxed 200 poses of the adsorbed gas. The path that is given began as the second potential's proposal. 10 of the lowest paths were then tried in DFT. The record gives one that runs downhill from the gas if there is one, and otherwise the lowest, preferring those without side reactions. Each saddle has a negative curvature in DFT, and was followed down on both sides. A lower path, or another reaction altogether, may exist. Any barrier between the gas and the path's start wasn't searched for in DFT.", "zero_point_terms": "They are harmonic, from the vibrations of 14 atoms at and around the reacting bonds, with all the others held. Each is for r²SCAN+rVV10's own states, and needn't suit a method whose value is between others. None is given for a value whose free molecule isn't wholly among those atoms. DFT's are from central differences of 0.03 Å, which soften the turning of an X–H, so that a free H₂'s or HF's reads up to about 200i cm⁻¹. "}, "known_errors": ["This sort of step missed our check against measurements. Against 4 measured apparent activation energies, of silanes with silica's OH and of water with Al–CH₃, with zero-point terms added, r²SCAN+rVV10 was off by 0.27 eV on average (31% of their mean size), and too low in 2. On the same structures the error was 0.26 eV (30%) in HSE06-D3(BJ), 0.28 eV (33%) in rev-vdW-DF2, 0.48 eV (56%) in RPBE. Of 5 differences over 0.3 eV between those cases, r²SCAN+rVV10 had the right sign in 3, and was off by 0.45 eV (55%) on average. One reference was measured in supercritical CO₂, and one is our slope through two measured rates. No barrier of a metal precursor, or on a nitride, was checked. As a rough test of energies, one molecule's ligand exchanges in r²SCAN+rVV10 released this share of a whole cycle's measured heat, which includes the film's condensation: 72% for Al₂O₃. These checks, and any counts of repeated searches, are from calculations in our DFT code, another code. On our DFT code's structures for 81 cases, VASP's barriers and energies differed from that code's by a mean 0.016 eV in r²SCAN+rVV10 (1.4% of their mean size), by 0.009 eV or less in HSE06-D3(BJ) and RPBE (under 1%), and by 0.031 eV in rev-vdW-DF2 (3%). In the 38 quickest of 64 cases that were repeated whole, r²SCAN+rVV10's values differed by a median 0.013 eV (1%). But three of those searches ended with another path or site, and had values up to fourfold, or 1.5 eV, apart.", "In 97 random steps of this kind, searched with one potential, a second search with twice the tries found a path more than 0.1 eV lower, or one with no barrier, in 16, where barriers averaged 0.9 eV. Three slower ones hadn't ended, and neither search can find a mechanism that wasn't among its routes.", "In our DFT code, a finer k-mesh moved barriers and reaction energies by under 0.01 eV on average (under 1%), and by 0.17 eV at most.", "Energies are electronic ones, extrapolated to no smearing, with no zero-point, thermal or entropy terms and no spin–orbit coupling. They hold for this slab and coverage, and the slab's size wasn't varied for this case."], "doubts": ["Some of these results are doubtful; see the notes after them."], "reacting_bonds": {"site_and_mechanism": "at an OH bonded to one Sn, with that group's own hydrogen", "bonds_to_form": ["H118–C120", "La119–O117"], "bonds_to_break": ["O117–H118"], "bonds_free_to_break_or_stay": ["La119–C120", "La119–C121", "La119–C122", "La119–C123", "La119–C124"]}, "outcome": "One saddle was found on the path. The path's largest rise is from the path's start to the products apart.", "values": [{"quantity": "barrier", "definition": "The energy of the saddle less that of the path's start.", "eV": {"r²SCAN+rVV10": 0.84, "HSE06-D3(BJ)": 0.89, "rev-vdW-DF2": 0.7, "RPBE": 0.63}, "agreement": "The slab's 3 methods with dispersion span 0.19 eV, or 23% of r²SCAN+rVV10's value.", "zero_point_term_to_add_eV": {"r²SCAN+rVV10": -0.13}}, {"quantity": "saddle's energy from the gas", "definition": "The energy of the saddle less that of the reactants apart. It's negative where the saddle lies below the gas's level.", "eV": {"r²SCAN+rVV10": -0.78, "HSE06-D3(BJ)": -0.69, "rev-vdW-DF2": -0.7, "RPBE": 0.82}, "agreement": "The slab's 3 methods with dispersion agree on the sign, and span 0.09 eV, or 12% of r²SCAN+rVV10's value. RPBE, without dispersion, has the opposite sign to r²SCAN+rVV10."}, {"quantity": "reverse barrier", "definition": "The energy of the saddle less that of the path's end.", "eV": {"r²SCAN+rVV10": 0.47, "HSE06-D3(BJ)": 0.55, "rev-vdW-DF2": 0.47, "RPBE": 0.64}, "agreement": "The slab's 3 methods with dispersion span 0.08 eV, or 17% of r²SCAN+rVV10's value.", "zero_point_term_to_add_eV": {"r²SCAN+rVV10": -0.12}}, {"quantity": "largest rise", "definition": "Each method's own largest rise from one state to a later one, between the reactants and the products, among the states that it calculated. In r²SCAN+rVV10 it's from the path's start to the products apart.", "eV": {"r²SCAN+rVV10": 1.46, "HSE06-D3(BJ)": 1.33, "rev-vdW-DF2": 1.23, "RPBE": 0.82}, "agreement": "The slab's 3 methods with dispersion span 0.23 eV, or 16% of r²SCAN+rVV10's value.", "zero_point_term_to_add_eV": {"r²SCAN+rVV10": -0.05}}, {"quantity": "adsorption energy", "definition": "The energy of the path's start less that of the reactants apart. It's negative where the gas binds, before it reacts. Only places near the reacting sites were searched.", "eV": {"r²SCAN+rVV10": -1.61, "HSE06-D3(BJ)": -1.58, "rev-vdW-DF2": -1.39, "RPBE": 0.19}, "agreement": "The slab's 3 methods with dispersion agree on the sign, and span 0.22 eV, or 14% of r²SCAN+rVV10's value. RPBE, without dispersion, has the opposite sign to r²SCAN+rVV10."}, {"quantity": "reaction energy", "definition": "The energy of the products apart less that of the reactants apart. It's negative where the step releases energy. The surface after was relaxed from this path's end, and may not be in its lowest form.", "eV": {"r²SCAN+rVV10": -0.15, "HSE06-D3(BJ)": -0.25, "rev-vdW-DF2": -0.16, "RPBE": 0.13}, "agreement": "The slab's 3 methods with dispersion agree on the sign, and span 0.10 eV, or 67% of r²SCAN+rVV10's value. RPBE, without dispersion, has the opposite sign to r²SCAN+rVV10."}, {"quantity": "reaction energy to the lowest product found", "definition": "The same equation's energy, to the lowest product of a separate search over sites and conformers, which a learned potential proposed and DFT relaxed. No path to that product was calculated. This case's series take this value. Its route or site, before it relaxed: at an OH on Sn, with the proton of a neighbour, an OH bonded to one Si, with the protons on and beside the graft free to move. In it O103 is bonded to Si81 and Sn110; O104 is bonded to H116 and Si82; H107 is bonded to O114; O111 is bonded to H113, Sn110 and La119; H113 is bonded to O111; O114 is bonded to H107 and Sn110; H116 is bonded to O104; O117 is bonded to H118 and Sn110; H118 is bonded to O117.", "eV": {"r²SCAN+rVV10": -1.88, "HSE06-D3(BJ)": -1.9, "rev-vdW-DF2": -1.77, "RPBE": -0.73}, "agreement": "The slab's 3 methods with dispersion agree on the sign, and span 0.13 eV, or 7% of r²SCAN+rVV10's value. RPBE, without dispersion, has the same sign as r²SCAN+rVV10."}, {"quantity": "reaction energy before anything leaves", "definition": "The energy of the path's end less that of the reactants apart.", "eV": {"r²SCAN+rVV10": -1.25, "HSE06-D3(BJ)": -1.24, "rev-vdW-DF2": -1.17, "RPBE": 0.18}, "agreement": "The slab's 3 methods with dispersion agree on the sign, and span 0.08 eV, or 6% of r²SCAN+rVV10's value. RPBE, without dispersion, has the opposite sign to r²SCAN+rVV10."}, {"quantity": "desorption energy of what leaves", "definition": "The energy of the products apart less that of the path's end. It includes the surface's relaxation afterwards, and no barrier to it was searched for.", "eV": {"r²SCAN+rVV10": 1.1, "HSE06-D3(BJ)": 0.98, "rev-vdW-DF2": 1.0, "RPBE": -0.04}, "agreement": "The slab's 3 methods with dispersion agree on the sign, and span 0.12 eV, or 11% of r²SCAN+rVV10's value. RPBE, without dispersion, has the opposite sign to r²SCAN+rVV10.", "zero_point_term_to_add_eV": {"r²SCAN+rVV10": -0.04}}], "rate_constants": {"about": "log₁₀ of rates in s⁻¹ over one saddle at one site, by harmonic transition-state theory. Each takes its method's energies, and r²SCAN+rVV10's quantum vibrations of the atoms that the zero-point terms cover, with those under 50 cm⁻¹ raised to that. The spread is that of the methods with dispersion. It isn't the whole error, since tunnelling, other paths, anharmonic motion and the other atoms' entropy are left out. None is given where a barrier is too low for the theory, or from a molecule that the method binds by under 3kT. They haven't been checked against measurements, and aren't rates of growth or etching.", "tables": [{"of": "From the path's start over the saddle. The molecule can desorb instead, so this doesn't rank gases by how readily they react. The products lie above this saddle, so the whole step can be far slower.", "rates": [{"celsius": 100, "log10_per_second": {"r²SCAN+rVV10": 2.9, "HSE06-D3(BJ)": 2.2, "rev-vdW-DF2": 4.8, "RPBE": null}, "spread_in_decades": 2.6}, {"celsius": 200, "log10_per_second": {"r²SCAN+rVV10": 5.0, "HSE06-D3(BJ)": 4.4, "rev-vdW-DF2": 6.4, "RPBE": null}, "spread_in_decades": 2.0}, {"celsius": 300, "log10_per_second": {"r²SCAN+rVV10": 6.3, "HSE06-D3(BJ)": 5.8, "rev-vdW-DF2": 7.5, "RPBE": null}, "spread_in_decades": 1.7}, {"celsius": 400, "log10_per_second": {"r²SCAN+rVV10": 7.2, "HSE06-D3(BJ)": 6.8, "rev-vdW-DF2": 8.2, "RPBE": null}, "spread_in_decades": 1.4}]}, {"of": "Backwards from the path's end over the saddle. The molecule can desorb instead, so this doesn't rank gases by how readily they react.", "rates": [{"celsius": 100, "log10_per_second": {"r²SCAN+rVV10": 7.4, "HSE06-D3(BJ)": 6.3, "rev-vdW-DF2": 7.4, "RPBE": null}, "spread_in_decades": 1.1}, {"celsius": 200, "log10_per_second": {"r²SCAN+rVV10": 8.4, "HSE06-D3(BJ)": 7.6, "rev-vdW-DF2": 8.4, "RPBE": null}, "spread_in_decades": 0.8}, {"celsius": 300, "log10_per_second": {"r²SCAN+rVV10": 9.0, "HSE06-D3(BJ)": 8.4, "rev-vdW-DF2": 9.0, "RPBE": null}, "spread_in_decades": 0.6}, {"celsius": 400, "log10_per_second": {"r²SCAN+rVV10": 9.5, "HSE06-D3(BJ)": 8.9, "rev-vdW-DF2": 9.5, "RPBE": null}, "spread_in_decades": 0.6}]}]}, "notes": ["In the search for the lowest product the protons around the graft could move. So its bridging O usually keeps an H, with a neighbouring group having lost one instead, and the graft can gain a further bond to the surface. The equation shows neither.", "HSE06-D3(BJ)'s exact exchange is on VASP's coarser grid (PRECFOCK = Fast). "], "states": {"about": "All of these are r²SCAN+rVV10's, unless a key names another method. An atom's number is its place in the cell, and a bonded neighbour is any atom within about 1.3 times the sum of the covalent radii, which at a saddle can be a mere contact. Energies count from the surface before the step, with any arriving gas far away. An imaginary wavenumber is from DFT's curvature along a direction that the optimiser's model gave, so its size is roughly a lower limit. Stiff vibrations are the harmonic ones above 1300 cm⁻¹, of the atoms around the reacting bonds alone. A slab's gap and edges are those of the whole thin slab at its k-points, surface states and underside included, so they aren't the material's own. Where a molecule has no bound empty level, its LUMO is a state of its box. The dipole is the whole cell's, and is positive where its positive end is on top. Bader's charges are from VASP's smooth valence density, in basins that critic2 found, and in tests lay up to 0.23 e from those of our DFT code (about 6% of Si's, and 10% of H's). Bader's charges are left out where their basins were doubtful, and on a slab with covalent bonds between like atoms, where their signs can mislead. Hirshfeld's are on another scale, and are usually several times smaller. ", "in_order": [{"state": "the surface before the step", "is": "a minimum", "lengths_Å": {"O117–H118": 0.96}, "stiff_vibrations_per_cm": [3805], "bonded_neighbours_Å": {"O117": "H118 0.96, Sn110 1.96", "H118": "O117 0.96"}, "bader_charges_e": {"O117": -1.26, "H118": 0.65}, "hirshfeld_charges_e": {"O117": -0.35, "H118": 0.15}, "gap_eV": {"r²SCAN+rVV10": 4.95, "HSE06-D3(BJ)": 6.18}, "band_edges_from_the_vacuum_eV": {"r²SCAN+rVV10": {"highest_filled": -7.86, "lowest_empty": -2.91}, "HSE06-D3(BJ)": {"highest_filled": -8.82, "lowest_empty": -2.64}}, "dipole_e_Å": 0.1}, {"state": "the arriving gas", "is": "a molecule of LaC₁₅H₁₅", "lengths_Å": {"La119–C120": 2.85, "La119–C121": 2.83, "La119–C122": 2.82, "La119–C123": 2.82, "La119–C124": 2.83}, "bonded_neighbours_Å": {"La119": "15 C at 2.81 to 2.85", "C120": "H125 1.08, C121 1.41, C124 1.41, La119 2.85", "C121": "H126 1.08, C120 1.41, C122 1.42, La119 2.83", "C122": "H127 1.08, C123 1.41, C121 1.42, La119 2.82", "C123": "H128 1.08, C122 1.41, C124 1.42, La119 2.82", "C124": "H129 1.08, C120 1.41, C123 1.42, La119 2.83"}, "homo_lumo_gap_eV": {"r²SCAN+rVV10": 3.19, "HSE06-D3(BJ)": 3.77}}, {"state": "the path's start", "is": "a minimum", "energy_eV": -1.61, "lengths_Å": {"H118–C120": 3.12, "La119–O117": 2.56, "O117–H118": 0.97, "La119–C120": 2.87, "La119–C121": 2.89, "La119–C122": 2.85, "La119–C123": 2.82, "La119–C124": 2.82}, "bonded_neighbours_Å": {"O117": "H118 0.97, Sn110 2.01, La119 2.56", "H118": "O117 0.97", "La119": "O117 2.56, 15 C at 2.82 to 2.89", "C120": "H125 1.08, C121 1.41, C124 1.42, La119 2.87", "C121": "H126 1.08, C120 1.41, C122 1.41, La119 2.89", "C122": "H127 1.08, C123 1.41, C121 1.41, La119 2.85", "C123": "H128 1.08, C124 1.41, C122 1.41, La119 2.82", "C124": "H129 1.08, C123 1.41, C120 1.42, La119 2.82"}, "gap_eV": {"r²SCAN+rVV10": 2.02, "HSE06-D3(BJ)": 2.68}, "dipole_e_Å": 0.0}, {"state": "the saddle", "is": "a saddle", "energy_eV": -0.78, "lengths_Å": {"H118–C120": 1.32, "La119–O117": 2.38, "O117–H118": 1.36, "La119–C120": 3.0, "La119–C121": 2.98, "La119–C122": 2.94, "La119–C123": 2.98, "La119–C124": 3.05}, "angles_deg": {"O117–H118–C120": 170, "La119–C120–H118": 53, "H118–O117–La119": 77, "C120–La119–O117": 58, "C121–La119–O117": 80, "C122–La119–O117": 103, "C123–La119–O117": 98, "C124–La119–O117": 72}, "imaginary_wavenumber_per_cm": 1015, "bonded_neighbours_Å": {"O117": "Sn110 1.94, La119 2.38", "H118": "C120 1.32, La119 2.45", "La119": "O117 2.38, H118 2.45, 15 C at 2.82 to 3.05", "C120": "H125 1.09, H118 1.32, C124 1.45, C121 1.46, La119 3.00", "C121": "H126 1.08, C122 1.38, C120 1.46, La119 2.98", "C122": "H127 1.08, C121 1.38, C123 1.44, La119 2.94", "C123": "H128 1.08, C124 1.38, C122 1.44, La119 2.98", "C124": "H129 1.08, C123 1.38, C120 1.45, La119 3.05"}, "gap_eV": {"r²SCAN+rVV10": 2.55, "HSE06-D3(BJ)": 3.24}, "dipole_e_Å": 0.17}, {"state": "the path's end", "is": "a minimum", "energy_eV": -1.25, "lengths_Å": {"H118–C120": 1.1, "La119–O117": 2.2, "O117–H118": 2.61, "La119–C120": 3.29, "La119–C121": 3.19, "La119–C122": 3.09, "La119–C123": 3.09, "La119–C124": 3.17}, "bonded_neighbours_Å": {"O117": "Sn110 1.92, La119 2.20", "H118": "C120 1.10", "La119": "O117 2.20, 14 C at 2.83 to 3.19", "C120": "H118 1.10, H125 1.10, C124 1.49, C121 1.50", "C121": "H126 1.08, C122 1.36, C120 1.50, La119 3.19", "C122": "H127 1.08, C121 1.36, C123 1.46, La119 3.09", "C123": "H128 1.08, C124 1.35, C122 1.46, La119 3.09", "C124": "H129 1.08, C123 1.35, C120 1.49, La119 3.17"}, "gap_eV": {"r²SCAN+rVV10": 2.72, "HSE06-D3(BJ)": 3.48}, "dipole_e_Å": 0.22}, {"state": "the surface after the step", "is": "a minimum", "lengths_Å": {"La119–O117": 2.16}, "bonded_neighbours_Å": {"O117": "Sn110 1.93, La119 2.16", "La119": "O117 2.16, 10 C at 2.79 to 2.84"}, "bader_charges_e": {"O117": -1.27, "La119": 1.95}, "gap_eV": {"r²SCAN+rVV10": 3.1, "HSE06-D3(BJ)": 3.83}, "band_edges_from_the_vacuum_eV": {"r²SCAN+rVV10": {"highest_filled": -5.79, "lowest_empty": -2.69}, "HSE06-D3(BJ)": {"highest_filled": -6.22, "lowest_empty": -2.39}}, "dipole_e_Å": 0.29}, {"state": "the leaving gas", "is": "a molecule of C₅H₆", "lengths_Å": {"H118–C120": 1.1}, "bonded_neighbours_Å": {"H118": "C120 1.10", "C120": "H125 1.10, H118 1.10, C124 1.49, C121 1.50", "C121": "H126 1.08, C122 1.35, C120 1.50", "C122": "H127 1.08, C121 1.35, C123 1.46", "C123": "H128 1.08, C124 1.35, C122 1.46", "C124": "H129 1.08, C123 1.35, C120 1.49"}, "hirshfeld_charges_e": {"H118": 0.06, "C120": -0.07, "C121": -0.05, "C122": -0.06, "C123": -0.06, "C124": -0.05}, "homo_lumo_gap_eV": {"r²SCAN+rVV10": 4.14, "HSE06-D3(BJ)": 4.99}}]}, "structures": {"about": "Positions in Å of the reacting groups and the atoms that hold them, with the vacuum along +z. The slab is periodic in its plane, so two bonded atoms may be printed a cell apart. The minima and saddles are r²SCAN+rVV10's.", "the path's start": "Sn110 2.77 11.31 15.26; O117 1.61 11.21 16.90; H118 1.69 12.05 17.38; La119 -0.62 10.16 17.60; C120 -1.23 12.75 16.52; C121 -2.11 12.63 17.61; C122 -3.05 11.61 17.32; C123 -2.76 11.11 16.03; C124 -1.62 11.80 15.54; H125 -0.41 13.45 16.43; H126 -2.08 13.22 18.52; H127 -3.86 11.30 17.95; H128 -3.29 10.31 15.52; H129 -1.11 11.62 14.61; C130 -0.65 7.30 17.39; C131 -1.61 7.76 16.45; C132 -0.92 8.37 15.38; C133 0.46 8.31 15.66; C134 0.63 7.65 16.91; H135 -0.86 6.78 18.32; H136 -2.68 7.65 16.52; H137 -1.37 8.81 14.50; H138 1.25 8.63 15.00; H139 1.57 7.41 17.39; C140 0.99 10.41 19.95; C141 0.00 11.40 20.08; C142 -1.24 10.76 20.29; C143 -1.01 9.36 20.28; C144 0.38 9.15 20.08; H145 2.05 10.58 19.80; H146 0.15 12.48 20.05; H147 -2.20 11.24 20.44; H148 -1.75 8.59 20.44; H149 0.87 8.19 20.04", "the saddle": "Sn110 2.62 11.33 15.39; O117 1.44 11.04 16.91; H118 0.37 11.89 16.86; La119 -0.36 9.69 17.69; C120 -0.79 12.51 16.76; C121 -1.59 12.39 17.97; C122 -2.64 11.54 17.72; C123 -2.59 11.13 16.34; C124 -1.51 11.75 15.75; H125 -0.30 13.46 16.50; H126 -1.36 12.88 18.91; H127 -3.39 11.23 18.44; H128 -3.27 10.45 15.85; H129 -1.18 11.64 14.72; C130 -0.72 6.95 17.06; C131 -1.56 7.64 16.16; C132 -0.75 8.33 15.23; C133 0.60 8.07 15.56; C134 0.62 7.21 16.69; H135 -1.04 6.32 17.88; H136 -2.65 7.64 16.15; H137 -1.10 8.94 14.41; H138 1.46 8.41 15.01; H139 1.50 6.81 17.17; C140 1.32 9.40 19.94; C141 0.52 10.53 20.24; C142 -0.80 10.08 20.45; C143 -0.83 8.68 20.28; C144 0.49 8.26 19.97; H145 2.38 9.41 19.74; H146 0.87 11.55 20.29; H147 -1.65 10.71 20.72; H148 -1.69 8.04 20.39; H149 0.80 7.24 19.79", "the path's end": "Sn110 2.55 11.26 15.43; O117 1.47 10.83 16.95; H118 -0.21 12.78 17.35; La119 -0.25 9.69 17.72; C120 -1.26 12.74 17.02; C121 -2.21 12.18 18.03; C122 -2.94 11.19 17.44; C123 -2.49 11.02 16.06; C124 -1.49 11.90 15.81; H125 -1.52 13.79 16.80; H126 -2.32 12.55 19.04; H127 -3.73 10.62 17.91; H128 -2.90 10.30 15.37; H129 -0.95 12.02 14.88; C130 -0.86 6.96 17.17; C131 -1.60 7.69 16.20; C132 -0.69 8.26 15.29; C133 0.61 7.90 15.69; C134 0.51 7.10 16.86; H135 -1.27 6.40 18.00; H136 -2.68 7.76 16.14; H137 -0.95 8.86 14.42; H138 1.53 8.15 15.17; H139 1.33 6.65 17.39; C140 1.21 9.87 20.14; C141 0.11 10.73 20.34; C142 -1.05 9.93 20.45; C143 -0.67 8.58 20.31; C144 0.73 8.54 20.11; H145 2.24 10.18 20.02; H146 0.15 11.81 20.42; H147 -2.06 10.28 20.64; H148 -1.33 7.72 20.36; H149 1.33 7.65 19.99"}, "notes_on_the_results": {"doubts": ["This path's product lies 1.7 eV above the lowest that was found in r²SCAN+rVV10, so the rise to it is this path's alone, and the step's may be far lower.", "The prepared hydroxide is metastable. "]}, "run_times": ["search for the lowest product with the learned potential PET-MAD and D3(BJ), 5 runs (117 to 149 atoms): 303 to 852 s each on 16 vCPUs (AMD EPYC, Intel Xeon).", "first guesses at the step's saddles with the learned potential PET-MAD and D3(BJ), 5 runs (117 to 149 atoms): 368 to 699 s each on 16 vCPUs (AMD EPYC, Intel Xeon).", "relaxations with a learned potential, and not DFT, 6 runs (115 to 149 atoms): 22 to 69 s each on one shared H100.", "checks of the proposed structures with the learned potential PET-MAD and D3(BJ), 6 runs (117 to 149 atoms): 37 to 573 s each on 8 vCPUs (AMD EPYC).", "r²SCAN+rVV10 relaxation in VASP, with the learned potential PET-MAD choosing the steps, 32 runs (112 to 149 atoms): 255 to 4,999 s each on 32 vCPUs (AMD EPYC, Intel Xeon).", "r²SCAN+rVV10 single point in VASP, after a rough start in RPBE, 35 runs (112 to 149 atoms): 184 to 1,286 s each on 32 vCPUs (AMD EPYC, Intel Xeon).", "r²SCAN+rVV10 relaxation of a molecule in VASP, with the learned potential PET-MAD choosing the steps, 5 runs (3 to 31 atoms): 92 to 3,383 s each on 8 vCPUs (AMD EPYC, Intel Xeon).", "r²SCAN+rVV10 single point of a molecule in VASP, after a rough start in RPBE, 5 runs (3 to 31 atoms): 86 to 717 s each on 8 vCPUs (AMD EPYC, Intel Xeon).", "search for the step's paths with the learned potential PET-MAD and D3(BJ) (149 atoms): 7,163 s on 16 vCPUs (AMD EPYC).", "searches for saddles and their ends with a learned potential, and not DFT, 3 runs (149 atoms): 43 to 337 s each on one shared H100.", "turning groups about their bonds, with no energies: 4 s on 4 vCPUs (AMD EPYC).", "r²SCAN+rVV10 search for saddles and their ends in VASP, with the learned potential PET-MAD choosing the steps (149 atoms): 13,828 s on 32 vCPUs (AMD EPYC).", "relaxations with the learned potential PET-MAD and D3(BJ), 2 runs (138 atoms): 103 to 224 s each on 16 vCPUs (Intel Xeon).", "rev-vdW-DF2 single point in VASP, after a rough start in RPBE, 6 runs (118 to 149 atoms): 502 to 1,282 s each on 16 vCPUs (AMD EPYC, Intel Xeon).", "RPBE single point in VASP, after a rough start in RPBE, 6 runs (118 to 149 atoms): 224 to 1,025 s each on 16 vCPUs (AMD EPYC).", "HSE06-D3(BJ) single point in VASP, after a rough start in RPBE, 6 runs (118 to 149 atoms): 377 to 771 s each on 32 vCPUs (AMD EPYC, Intel Xeon).", "rev-vdW-DF2 single point of a molecule in VASP, after a rough start in RPBE, 2 runs (11 to 31 atoms): 128 to 1,277 s each on 8 vCPUs (AMD EPYC, Intel Xeon).", "RPBE single point of a molecule in VASP, after a rough start in RPBE, 2 runs (11 to 31 atoms): 74 to 498 s each on 8 vCPUs (AMD EPYC, Intel Xeon).", "HSE06-D3(BJ) single point of a molecule in VASP, after a rough start in RPBE, 2 runs (11 to 31 atoms): 46 to 2,410 s each on 8 vCPUs (AMD EPYC).", "r²SCAN+rVV10 force constants by finite differences in VASP, 5 runs (118 to 149 atoms): 1,411 to 16,110 s each on 32 vCPUs (AMD EPYC).", "r²SCAN+rVV10 force constants by finite differences in VASP, 2 runs (11 to 31 atoms): 2,274 to 7,023 s each on 8 vCPUs (AMD EPYC, Intel Xeon)."]}